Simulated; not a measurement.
{"formula": "ZrSiO4", "space_group": "I4_1/amd", "property": "a dopant's or impurity's charge states, levels and formation energy", "of": {"defect": "Er on Zr's site"}, "series": ["Guests on Zr's site in ZrSiO4 (I4_1/amd)", "Er on Zr's site in different crystals"], "results": {"r²SCAN": {"method": {"name": "r²SCAN supercell at one k-point, searched from several starting structures in PBEsol, corrected for its size, and set against HSE06's band edges, with the energies of the states that are stable or nearly so from a larger supercell of 252 atoms, with the 4f electrons of Er held in the core, as many as Er³⁺ has", "program": "VASP 6.6.1 for the supercells and the alignment of the band edges, and our DFT code for the host's permittivities, gap in HSE06 and competing phases, with our own scripts for the search, the relaxations and the size correction", "known_error": "As it's run here, 23 levels of single acceptors were 0.20 eV from measured ones on average, or 48% of their mean depth, and mostly too deep. It gave no value for 1 more, which may be the harder ones. The tests of the method as it's run here weren't blind: the calculation, and our rules for which values count, were refined after results on those cases had been seen, though nothing was fitted to them. With earlier builds and no larger supercell, a blind test missed our pass mark on 15 acceptors, whose depths were 0.20 eV from measured ones on average (75% of the mean depth), and mostly too large. Any level at which the 4f shell of Er gains or loses an electron is missing, and so is any charge that needs one. Localised holes have come out as much as 0.8 eV too deep, which for Zn in Ga₂O₃ was 108% of the measured depth. Formation energies were checked only for 8 interstitial 3d metals in Si, and were 0.43 eV (16%) from measured ones on average, and mostly too low.", "formation_energies": "They are VASP's, all raised by 0.33 eV, which is our DFT code's difference from it on single points at a charge of −1, each with its own elements. That is because VASP's PAW files here are lighter. The codes' difference can change with the guest's valence and bonds, so at another charge most of that shift may not apply."}, "values": {"host_band_gap_in_HSE06_eV": 6.45, "stable_charges": [0, -1], "further_charges_may_be_stable": true, "transition_levels": [{"charges": "0/-1", "rests_on": "the carrier's orbital in the distorted cell without it, which avoids self-interaction", "above_valence_band_eV": 0.82, "below_conduction_band_eV": 5.62, "kind": "hole localised at the defect"}], "formation_energy_with_fermi_level_at_valence_band_top_eV": {"+1": 2.27, "0": 2.07, "-1": 2.9}, "formation_energy_with_fermi_level_in_mid_gap_eV": -0.33, "growth_for_these_energies": {"favours_the_defect": "most", "chemical_potentials_from_elements_at_0_K_eV": {"Er": -8.44, "Zr": -9.29}, "in_equilibrium_with": ["O₂ gas at 1000 K and 1 bar", "solid Er₂Si₂O₇ from the Materials Project"]}, "unpaired_electrons_outside_4f_shells": {"0": 1, "-1": 0}, "capture_of_a_carrier": {"charge_before": 0, "captures": "electron", "zero_phonon_line_eV": 5.62, "relaxation_energy_eV": 1.06, "mean_phonon_energy_meV": 75, "huang_rhys_factor": 14.3, "classical_barrier_to_nonradiative_capture_eV": 4.88, "emission_peak_if_radiative_eV": 4.56, "emission_width_at_300_K_eV": 0.7}}, "bader_charges": {"method": "Bader's partition of r²SCAN's density in our DFT code, on VASP's structures and spins, in units of e. They are usually much smaller than formal charges.", "by_the_cell's_charge": {"−1": {"guest": 2.27, "atom_that_it_replaces": 2.77, "nearest_neighbours": [{"element": "O", "count": 8, "mean_charge": -1.54, "in_the_perfect_crystal": -1.52}]}}}, "second_code": {"method": "Our DFT code repeated the stable states in r²SCAN as single points on VASP's structures and spins, with its own PAW files and its own energies of the elements. It then searched each for a lower electronic state, with the spin free and the atoms held. The structures, the band edges, any change in a larger supercell and any hydrogen-like estimate are taken from the first calculation, so those aren't checked. For a localised carrier only the closed shell at its structure was repeated, since its energy is taken from that.", "levels_above_valence_band": {"(0/−1)": {"VASP_eV": 0.82, "dft_eV": 0.81, "difference_as_percent_of_the_gap": -0.1}}, "formation_energy_from_the_elements_in_mid_gap": {"VASP_eV": 0.2, "dft_eV": 0.52, "difference_as_percent": 165.8}, "search_by_charge": {"−1": "It found no state more than 0.05 eV lower."}}}, "HSE06": {"method": {"name": "HSE06 supercell at one k-point, with the atoms relaxed from where r²SCAN left them after a search in PBEsol, and corrected for its size, with r²SCAN's changes of energy in a larger supercell of 252 atoms, with the 4f electrons of Er held in the core, as many as Er³⁺ has", "program": "Our DFT code, after the semilocal runs in VASP 6.6.1, with our own scripts for the search, the relaxations and the size correction", "known_error": "As it's run here, 22 levels of single acceptors were 0.12 eV from measured ones on average, or 29% of their mean depth. It gave no value for 2 more, which may be the harder ones. The tests of the method as it's run here weren't blind: the calculation, and our rules for which values count, were refined after results on those cases had been seen, though nothing was fitted to them. Any level at which the 4f shell of Er gains or loses an electron is missing, and so is any charge that needs one. It usually binds a localised hole less deeply than the study in r²SCAN does."}, "values": {"host_band_gap_eV": 6.46, "stable_charges": [1, -1], "further_charges_may_be_stable": true, "transition_levels": [{"charges": "+1/-1", "above_valence_band_eV": 0.41, "below_conduction_band_eV": 6.05}]}}, "DD-RSH-CAM": {"method": {"name": "DD-RSH-CAM supercell at one k-point, with the atoms relaxed from where r²SCAN left them after a search in PBEsol, and corrected for its size, with r²SCAN's changes of energy in a larger supercell of 252 atoms, with the 4f electrons of Er held in the core, as many as Er³⁺ has", "program": "Our DFT code, after the semilocal runs in VASP 6.6.1, with our own scripts for the search, the relaxations and the size correction", "known_error": "As it's run here, 20 levels of single acceptors were 0.53 eV from measured ones on average, or 122% of their mean depth, and mostly too deep. We count that as a miss. It gave no value for 4 more, which may be the harder ones. The tests of the method as it's run here weren't blind: the calculation, and our rules for which values count, were refined after results on those cases had been seen, though nothing was fitted to them. Any level at which the 4f shell of Er gains or loses an electron is missing, and so is any charge that needs one. Localised holes have come out over 1 eV too deep, which for Li in MgO is over 150% of the measured depth."}, "values": {"host_band_gap_eV": 8.0, "stable_charges": [1, 0, -1], "further_charges_may_be_stable": true, "transition_levels": [{"charges": "+1/0", "above_valence_band_eV": 1.37, "below_conduction_band_eV": 6.63}, {"charges": "0/-1", "above_valence_band_eV": 1.43, "below_conduction_band_eV": 6.56}], "capture_of_a_carrier": {"charge_before": 0, "captures": "electron", "zero_phonon_line_eV": 6.56, "relaxation_energy_eV": 1.51, "mean_phonon_energy_meV": 77, "huang_rhys_factor": 19.6, "classical_barrier_to_nonradiative_capture_eV": 4.25, "emission_peak_if_radiative_eV": 5.06, "emission_width_at_300_K_eV": 0.84}}}}, "formation_energy_from_the_elements_in_mid_gap": {"about": "The guest comes from its element at 0 K, and any atom that it replaces returns to its own, so no compound limits their chemical potentials. The Fermi level is in the middle of HSE06's gap, and each method has its own lowest charge there. The elements have r²SCAN's structures and magnetic orders in each method, but for weak moments and moves worth under 0.05 eV, and any change that r²SCAN found in a larger supercell is added in each. Unless it's noted otherwise, the r²SCAN and rev-vdW-DF2 values are VASP's, shifted by our DFT code's difference from it on single points in r²SCAN. The HSE06 value comes from the same code and supercells as its levels, with no dispersion forces. The rev-vdW-DF2 value comes from single points in VASP on r²SCAN's structures and spins, at each charge within 0.5 eV of the lowest in r²SCAN. HSE06's and rev-vdW-DF2's formation energies haven't been checked against measurements. HSE06's value rests on elemental Zr, and a hybrid is poorly suited to a metal with partly filled d bands. The shift of VASP's values is 0.33 eV upwards. The 4f electrons of Er are held in the core, in the metal too, which may move all these values alike by some tenths of an eV.", "r²SCAN": {"program": "VASP, shifted towards our DFT code", "charge": -1, "energy_eV": 0.52}, "HSE06": {"program": "our DFT code", "charge": -1, "energy_eV": 0.55, "by_charge_with_fermi_level_at_valence_band_top_eV": {"+1": 2.96, "−1": 3.78}}, "rev-vdW-DF2": {"program": "VASP, shifted towards our DFT code", "charge": -1, "energy_eV": 0.52}, "agreement": {"on_the_sign": "they agree", "spread_eV": 0.03, "spread_as_percent_of_the_mean_size": 6}}, "explaining_quantities": {"about": "These are for the first supercell, and the charges that came out stable, except those whose energy is only an estimate. Each functional relaxes from the last one's structure, and stops once it's predicted to gain under 8 meV more (16 in r²SCAN, after its first step), so distances may be a few hundredths of an Å off its own minimum, or still the last one's. One k-point can split bonds that should be equal, by as much as 6% for a soft centre in a narrow gap, and so a splitting of that size doesn't show a real distortion. A guest's move off its site may be false too. Orbitals are Kohn–Sham ones at the supercell's one k-point, which misses the band edges, and count from that functional's own valence-band top with no correction for the cell's charge, so they aren't transition levels. The nearest atoms needn't all be bonded.", "host_band_edges_on_r²SCAN's_structure_with_the_mean_potentials_aligned": {"r²SCAN": {"valence_band_top_eV": 0.0, "conduction_band_bottom_eV": 5.23}, "HSE06": {"valence_band_top_eV": -0.82, "conduction_band_bottom_eV": 5.63}}, "host_static_permittivity_in_r²SCAN_principal_values": [11.9, 12.6, 12.6], "r²SCAN": {"moments_and_shares": "within VASP's atomic spheres", "nearest_atoms_of_the_replaced_atom_Å": {"O": [2.28, 2.28, 2.28, 2.28]}, "by_charge": {"0": {"nearest_atoms_Å": {"O": [2.14, 2.2, 2.2, 2.31, 2.31, 2.36, 2.36, 2.39]}, "guest_off_its_site_Å": 0.1, "largest_move_of_a_host_atom_Å": 0.15, "percent_of_the_trapped_carrier_on_the_guest": 1}, "-1": {"no_atom_moved_in_this_functional": true, "nearest_atoms_Å": {"O": [2.2, 2.2, 2.2, 2.2, 2.37, 2.37, 2.37, 2.37]}, "guest_off_its_site_Å": 0.0, "largest_move_of_a_host_atom_Å": 0.09, "the_cell's_moment_μB": 0, "highest_filled_orbital": {"eV": 0.02, "percent_on_the_guest": 0}, "lowest_empty_orbital": {"eV": 5.25, "percent_on_the_guest": 0}}}}, "HSE06": {"moments_and_shares": "Hirshfeld's and Voronoi's, in our DFT code", "nearest_atoms_of_the_replaced_atom_Å": {"O": [2.14, 2.14, 2.14, 2.14, 2.27, 2.27, 2.27, 2.27]}, "by_charge": {"+1": {"nearest_atoms_Å": {"O": [2.16, 2.24, 2.26, 2.27, 2.34, 2.4, 2.48]}, "guest_off_its_site_Å": 0.22, "largest_move_of_a_host_atom_Å": 0.9, "the_cell's_moment_μB": 0, "highest_filled_orbital": {"eV": -0.03, "percent_on_the_guest": 0}, "lowest_empty_orbital": {"eV": 5.02, "percent_on_the_guest": 0}}, "-1": {"nearest_atoms_Å": {"O": [2.23, 2.23, 2.23, 2.23, 2.38, 2.38, 2.38, 2.38]}, "guest_off_its_site_Å": 0.0, "largest_move_of_a_host_atom_Å": 0.11, "the_cell's_moment_μB": 0, "highest_filled_orbital": {"eV": 0.01, "percent_on_the_guest": 0}, "lowest_empty_orbital": {"eV": 6.46, "percent_on_the_guest": 0}}}}, "DD-RSH-CAM": {"moments_and_shares": "Hirshfeld's and Voronoi's, in our DFT code", "nearest_atoms_of_the_replaced_atom_Å": {"O": [2.14, 2.14, 2.14, 2.14, 2.27, 2.27, 2.27, 2.27]}, "by_charge": {"+1": {"nearest_atoms_Å": {"O": [2.15, 2.18, 2.24, 2.26, 2.29, 2.35, 2.42, 2.48]}, "guest_off_its_site_Å": 0.22, "largest_move_of_a_host_atom_Å": 0.94, "the_cell's_moment_μB": 0, "highest_filled_orbital": {"eV": -0.02, "percent_on_the_guest": 0}, "lowest_empty_orbital": {"eV": 7.07, "percent_on_the_guest": 1}}, "0": {"nearest_atoms_Å": {"O": [2.16, 2.24, 2.24, 2.31, 2.35, 2.37, 2.37, 2.41]}, "guest_off_its_site_Å": 0.12, "largest_move_of_a_host_atom_Å": 0.21, "the_cell's_moment_μB": 1, "moment_on_the_guest_μB": 0.01, "highest_filled_orbital": {"eV": -0.02, "percent_on_the_guest": 0}, "lowest_empty_orbital": {"eV": 3.35, "percent_on_the_guest": 1}}, "-1": {"nearest_atoms_Å": {"O": [2.24, 2.24, 2.25, 2.25, 2.38, 2.38, 2.38, 2.38]}, "guest_off_its_site_Å": 0.0, "largest_move_of_a_host_atom_Å": 0.12, "the_cell's_moment_μB": 0, "highest_filled_orbital": {"eV": 0.01, "percent_on_the_guest": 0}, "lowest_empty_orbital": {"eV": 7.99, "percent_on_the_guest": 0}}}}}, "structure": {"host": {"relaxed_in": "r²SCAN", "relaxed_by": "our DFT code", "origin_choice": 2, "cell": {"a": 6.623, "c": 5.988}, "sites": [["Zr", "4a", 0, 0.75, 0.125], ["Si", "4b", 0, 0.25, 0.375], ["O", "16h", 0, 0.066, 0.1958]], "starting_structure": "a measured one from the Crystallography Open Database"}, "defect_in_r²SCAN": {"supercell_vectors_Å": [[6.623, -6.623, 5.988], [6.623, 6.623, 5.988], [-6.623, -6.623, 5.988]], "the_16_nearest_atoms_from_the_guest_by_charge_Å": {"0": [["O", 0.0, -2.1, 0.41], ["O", -2.16, 0.12, -0.4], ["O", 2.16, 0.12, -0.4], ["O", 0.0, 2.25, 0.51], ["O", 0.0, -1.16, -2.0], ["O", 1.25, 0.1, 2.0], ["O", -1.25, 0.1, 2.0], ["O", 0.0, 1.36, -1.97], ["Si", 0.0, 0.11, -3.0], ["Si", 0.0, 0.1, 3.02], ["Zr", 0.0, -3.21, -1.49], ["Si", 0.0, -3.27, 1.51], ["Zr", -3.3, 0.1, 1.5], ["Zr", 3.3, 0.1, 1.5], ["Si", -3.34, 0.1, -1.49], ["Si", 3.34, 0.1, -1.49]], "-1": [["O", 0.0, 2.17, 0.41], ["O", 0.0, -2.17, 0.41], ["O", 2.17, 0.0, -0.41], ["O", -2.17, 0.0, -0.41], ["O", -1.26, 0.0, 2.0], ["O", 0.0, 1.26, -2.0], ["O", 1.26, 0.0, 2.0], ["O", 0.0, -1.26, -2.0], ["Si", 0.0, 0.0, 3.01], ["Si", 0.0, 0.0, -3.01], ["Zr", 3.3, 0.0, 1.49], ["Zr", 0.0, 3.3, -1.49], ["Zr", 0.0, -3.3, -1.49], ["Zr", -3.3, 0.0, 1.49], ["Si", 0.0, 3.34, 1.5], ["Si", 0.0, -3.34, 1.5]]}}}, "notes": {"on all the methods": ["Charges from +1 to −1 were calculated, in a supercell of 96 atoms whose images lie 11.1 Å apart. There, at one mean-value k-point, away from Γ, VASP relaxed 28 defect structures with PBEsol, and then, with r²SCAN, the best at each charge that the defect held. A relaxation stops, often at its first step in the second functional, once it is predicted to gain under 4 meV more in the first or 8 meV in the second (16 after its first step), and that gain is counted. One that runs out of steps may have up to 50 meV left. The size correction (after Kumagai and Oba) uses a static permittivity of 11.9 to 12.6 by axis. Of the structures in PBEsol, 16 began from random distortions, at charges of +1 and −1, and twelve of these came to no usable end. Where PBEsol left other forms near the best there, the lowest few were relaxed in r²SCAN too. That stage found no clearly lower state that is counted.", "The 4f electrons of Er are held in the core, so any band edge, level or trapping that they would bring is left out.", "Only the nearest neighbours are listed, so longer bonds may be left out.", "Every value leaves out spin–orbit coupling, which in r²SCAN hardly changes the host's gap.", "The host was relaxed with its symmetry kept. On a coarser k-mesh that both codes took, VASP's gap with the supercell's PAW files differs from our DFT code's in HSE06 by +0.007 eV (+0.1%), and in DD-RSH-CAM by +0.024 eV (+0.3%).", "DD-RSH-CAM's share of exact exchange comes from the electronic permittivity in r²SCAN, and wasn't made self-consistent. Fitted to the screening in the random-phase approximation on r²SCAN's bands, its inverse range is 1.47 Å⁻¹.", "The search can still miss a lower structure. In 91 settled defects of a random sample, twelve further random starting structures at each charge that they held lowered the least energy at some Fermi level by over 0.1 eV in 11, in r²SCAN's first supercell. The median of those falls was 0.4 eV (17% of the gap), and the largest 1.9 eV. Counting unstable charges too, 27 of 424 states fell by over 0.1 eV. This record's values include no such further random structures.", "To scale any error here, 0.1 eV is 1.6% of this crystal's gap in HSE06. The tests and other runs of ours that the methods' notes cite mostly used earlier builds of the programs."], "on r²SCAN": ["Aligned by the mean electrostatic potential, HSE06's valence-band top lies 0.82 eV below r²SCAN's, and its conduction-band bottom 0.40 eV above r²SCAN's, whose gap is 5.23 eV with the supercell's settings. Unless it is said below, a deep level stays put while those edges move, so its depth changes by that edge's shift.", "With r²SCAN, VASP also relaxed the states that are stable or nearly so in a larger supercell, of 252 atoms whose images lie 14.5 Å apart, and corrected them likewise. That changed their energies by 0.00 eV at +1, −0.02 eV at 0 with the hole trapped and 0.00 eV at −1. The results include those changes, while the structures and the relaxation that follows a capture are the first cell's. Any other charge takes the change of the nearest one that was repeated without a trapped carrier. Counting from the valence-band top, the first cell alone gave (0/−1) at 0.80 eV.", "At the level (0/−1) the hole is localised on a single O (one with 1 Er, 1 Si and 1 Zr neighbours). Its energy is taken from the orbital that it empties, in the distorted cell with that orbital filled, since r²SCAN would spread it out, and moves with the valence-band top from r²SCAN to HSE06. It isn't known whether the defect can turn positive, since no starting structure put a second hole into the first one's distortion.", "At a charge of −1, it has 8 O at 2.20 to 2.37 Å, where Zr had 8 O at 2.14 to 2.27 Å. At a charge of 0 the defect has the localised hole. 73% of its orbital is on one O. The O's bond to Si, of 1.61 Å, lengthens by 0.07 Å, its bond to Er, of 2.20 Å, lengthens by 0.10 Å, and its bond to Zr, of 2.21 Å, lengthens by 0.18 Å.", "At a charge of +1 it or the atoms near it can rearrange, but the best such structure that was found misses being stable by 0.19 eV where it comes nearest: it has 8 O at 2.11 to 2.48 Å, where Zr had 8 O at 2.14 to 2.27 Å, and 2 O atoms have moved 0.7 to 0.9 Å off their sites, and two O have formed a bond of 1.51 Å.", "At a charge of 0 the defect can capture an electron from the conduction-band bottom, which frees 5.62 eV. The atoms then move, by 1.9 amu^½ Å in mass-weighted distance, and give 1.06 eV to phonons, so the emission peaks at 4.56 eV. Of that relaxation, 0.32 eV is the correction for the cell's size, mostly for the ions' polarisation beyond it. The motion and its forces are only those within the cell. By the forces that set off that motion, the phonons' mean energy is 75 meV, and so the Huang–Rhys factor is 14. That makes the band 0.66 eV wide at half its height in the cold, and 0.70 eV at 300 K. The two states' parabolas cross 4.9 eV up, which is the classical barrier to capture without light. Any error in HSE06's gap passes into these energies. Stiff modes rule the phonons' mean energy, so the Huang–Rhys factor is a lower bound. This isn't the light of a transition within Er's own d or f shells, which wasn't calculated. The electron is taken from its band's edge, though by this method it first traps itself in this crystal, by 0.57 eV, which would lower the zero-phonon line by as much. In our tests of an earlier version of this method in GaN, emission peaks were 0.15 to 0.9 eV too low, or 4 to 26% of its gap.", "By this method a hole also traps itself in the perfect crystal, by 0.32 eV, so no more than the rest of its depth binds it to the defect.", "O₂ is taken as no richer than at 1000 K and 1 bar, and all else is at 0 K. With the Fermi level less than 3.55 eV below the conduction-band bottom its energy is below zero, so it would form until it had pushed the Fermi level back.", "HSE06 often makes so wide a gap too narrow, by a few tenths of an eV or, in the widest, by over 2 eV, so levels may lie further from one edge or both than is given, and one just inside the true gap may be missed. The edges' error also passes into the formation energies of charged states, and of those with a shallow or localised carrier.", "The chemical potentials rest on energies at 0 K in r²SCAN, by our DFT code, of the elements, the host and any competing phases, each relaxed within its symmetry and searched for lower magnetic states in small cells. Those phases were picked from lists of known and predicted crystals by earlier calculations and learned potentials' estimates, so one may have been missed. Unmeasured cells that seem to be only the host with a little of the guest weren't counted.", "The formation energy depends only on the difference between the two chemical potentials, and other pairs may give the same.", "In our DFT code's runs too the 4f electrons of Er were held in the core, which can put a potential that is counted from the metal some tenths of an eV off."], "on HSE06": ["Our DFT code then relaxed the perfect cell and three of the defect's structures in HSE06, on the same lattice. The perfect cell's atoms moved by up to 0.01 Å, which gained 0.01 eV, and the defect's structures were given the same moves beforehand. The valence-band top and the gap of 6.46 eV are HSE06's by our DFT code for the crystal's own cell, whose atoms were relaxed likewise, but on a k-mesh and with its symmetry kept. That widened the gap by 0.01 eV.", "At each structure's end our DFT code searched for a lower electronic state, with the net spin free. The atoms were held in that search, so it can miss a state that is lower only once they have moved. For the states that count it found none more than 0.03 eV lower.", "With r²SCAN, VASP also relaxed the states that are stable or nearly so in a larger supercell, of 252 atoms whose images lie 14.5 Å apart, and corrected them likewise. That changed their energies by 0.00 eV at +1, −0.02 eV at 0 and 0.00 eV at −1. HSE06 wasn't run in that cell, and its energies at those charges are given the same changes. Any other charge takes the change of the nearest one that was repeated without a trapped carrier. Where its own hole is spread and not trapped, that state takes the change of the one without it.", "As the Fermi level rises through the gap, the defect's charge goes from +1 to −1. (+1/−1) lies 0.41 eV above the valence-band top and 6.05 eV below the conduction-band bottom. It takes more than one electron at once (negative U), and there the charge 0 lies 0.12 eV higher.", "Counting from the valence-band top, the study from r²SCAN's energies, in HSE06's gap of 6.45 eV on r²SCAN's structure, has (0/−1) at 0.82 eV. That study's energy at a charge of 0 isn't plain r²SCAN's, whose self-interaction tends to spread a carrier. The trapped hole's energy is taken from its orbital, as calculated in the same structure without that carrier.", "At a charge of −1, it has 8 O at 2.23 to 2.38 Å, where Zr had 8 O at 2.14 to 2.27 Å.", "The defect's own relaxation in HSE06 gained 0.07 eV at +1, 0.02 eV at 0 and 0.03 eV at −1. With self-interaction taken out, the study in r²SCAN traps a hole 0.82 eV from the valence-band top, at a charge of 0. Methods can differ by half an eV or more on such a carrier, even on one structure.", "The following capture's numbers are only for information, and aren't settled, since one of its two states isn't counted as stable. At a charge of 0 the defect can capture an electron from the conduction-band bottom, which frees 6.17 eV. The atoms then move, by 1.9 amu^½ Å in mass-weighted distance, and give 1.07 eV to phonons, so the emission peaks at 5.10 eV. Of that relaxation, 0.33 eV is the correction for the cell's size, mostly for the ions' polarisation beyond it. The motion and its forces are only those within the cell. By the forces that set off that motion, the phonons' mean energy is 76 meV, and so the Huang–Rhys factor is 14. That makes the band 0.67 eV wide at half its height in the cold, and 0.71 eV at 300 K. The two states' parabolas cross 6.1 eV up, which is the classical barrier to capture without light. Any error in HSE06's gap passes into these energies. This capture is at the level (0/−1), 0.29 eV above the valence-band top and 6.17 eV below the conduction-band bottom. That isn't among the levels above, since the state at a charge of 0 misses being stable by 0.12 eV where it comes nearest. In that state, with one unpaired electron and 67% of the atoms' spin on one O, it has 8 O at 2.16 to 2.40 Å, where Zr had 8 O at 2.14 to 2.27 Å.", "No starting structure put a second hole into the first one's distortion, so a state with two may lie lower than any here, which would deepen its level or add one.", "HSE06 often makes so wide a gap too narrow, by a few tenths of an eV or, in the widest, by over 2 eV, so levels may lie further from one edge or both than is given, and one just inside the true gap may be missed.", "This Er has no valence electron left to give once the defect's charge is −1, so at +1 the further holes are on the host's atoms."], "on DD-RSH-CAM": ["Our DFT code then relaxed the perfect cell and three of the defect's structures in DD-RSH-CAM, on the same lattice. The perfect cell's atoms moved by up to 0.01 Å, which gained 0.12 eV, and the defect's structures were given the same moves beforehand. The valence-band top and the gap of 8.00 eV are DD-RSH-CAM's by our DFT code for the crystal's own cell, whose atoms were relaxed likewise, but on a k-mesh and with its symmetry kept. That narrowed the gap by 0.01 eV. DD-RSH-CAM's share of exact exchange falls from 100% at short range to 26% at long range, which is the inverse of the crystal's electronic permittivity, and is half way between at 0.3 Å. Where a band edge is made of d levels whose shell isn't full, DD-RSH-CAM's gap can be far too wide: by 1 to 3 eV in the monoxides from MnO to NiO (Liu et al., 2020, J. Phys.: Condens. Matter 32, 015502). In our tests it is 0.7 eV too wide in TiO₂, whose shell is empty, and in LiCoO₂, whose cobalt has no moment, it is 6.5 eV where HSE06 gives 4.2.", "At each structure's end our DFT code searched for a lower electronic state, with the net spin free. The atoms were held in that search, so it can miss a state that is lower only once they have moved. For the states that count it found none more than 0.03 eV lower.", "With r²SCAN, VASP also relaxed the states that are stable or nearly so in a larger supercell, of 252 atoms whose images lie 14.5 Å apart, and corrected them likewise. That changed their energies by 0.00 eV at +1, −0.02 eV at 0 and 0.00 eV at −1. DD-RSH-CAM wasn't run in that cell, and its energies at those charges are given the same changes. Any other charge takes the change of the nearest one that was repeated without a trapped carrier. Where its own hole is spread and not trapped, that state takes the change of the one without it.", "As the Fermi level rises through the gap, the defect's charge goes from +1 to 0, then −1. (+1/0) lies 1.37 eV above the valence-band top and 6.63 eV below the conduction-band bottom. (0/−1) lies 1.43 eV above the valence-band top and 6.56 eV below the conduction-band bottom.", "Counting from the valence-band top, the study from r²SCAN's energies, in HSE06's gap of 6.4 eV, has (0/−1) at 0.82 eV. That puts (0/−1) 5.62 eV below HSE06's conduction-band bottom. That study's energy at a charge of 0 isn't plain r²SCAN's, whose self-interaction tends to spread a carrier. The trapped hole's energy is taken from its orbital, as calculated in the same structure without that carrier.", "At a charge of −1, it has 8 O at 2.24 to 2.38 Å, where Zr had 8 O at 2.15 to 2.26 Å. At a charge of 0, with one unpaired electron and 84% of the atoms' spin on one O, it has 8 O at 2.16 to 2.41 Å, where Zr had 8 O at 2.15 to 2.26 Å. At a charge of +1, it has 8 O at 2.15 to 2.48 Å, where Zr had 8 O at 2.15 to 2.26 Å, and one O atom has moved 0.9 Å off its site, and two O have formed a bond of 1.43 Å.", "The defect's own relaxation in DD-RSH-CAM gained 0.17 eV at +1, 0.09 eV at 0 and 0.06 eV at −1. With self-interaction taken out, the study in r²SCAN traps a hole 0.82 eV from the valence-band top, at a charge of 0. Methods can differ by half an eV or more on such a carrier, even on one structure.", "At a charge of 0 the defect can capture an electron from the conduction-band bottom, which frees 6.56 eV. The atoms then move, by 2.3 amu^½ Å in mass-weighted distance, and give 1.51 eV to phonons, so the emission peaks at 5.06 eV. Of that relaxation, 0.35 eV is the correction for the cell's size, mostly for the ions' polarisation beyond it. The motion and its forces are only those within the cell. By the forces that set off that motion, the phonons' mean energy is 77 meV, and so the Huang–Rhys factor is 20. That makes the band 0.80 eV wide at half its height in the cold, and 0.84 eV at 300 K. The two states' parabolas cross 4.2 eV up, which is the classical barrier to capture without light. Any error in DD-RSH-CAM's gap passes into these energies. Stiff modes rule the phonons' mean energy, so the Huang–Rhys factor is a lower bound. This isn't the light of a transition within Er's own d or f shells, which wasn't calculated. This hybrid's light, as it's calculated here, wasn't checked against measurement.", "No starting structure put a second hole into the first one's distortion, so a state with two may lie lower than any here, which would deepen its level or add one.", "The charge 0 is stable by only 0.03 eV, which is within this method's error, so it may not be stable at all. In the study in r²SCAN, the last hole at a charge of +1 is bound hardly more deeply, if at all, than one that traps itself in the perfect crystal, which gains 0.32 eV with its self-interaction avoided. So it may belong or pass to the host, and that charge may not be stable.", "The search can miss holes that are trapped on separate anions, and the hybrid was given a further start for them only where its notes say so, on one choice of atoms. So a state with several holes may lie lower than any here, by some tenths of an eV or more, which would move or add levels on the valence band's side.", "This Er has no valence electron left to give once the defect's charge is −1, so at +1 the further holes are on the host's atoms."]}, "run_times": ["HSE06 single point, with a search for lower states, in our DFT code, 2 runs (96 atoms): 194 to 385 s each on 8 vCPUs (AMD EPYC).", "HSE06 relaxation, with a search for lower states, in our DFT code, 4 runs (96 atoms): 219 to 1,675 s each on 8 vCPUs (AMD EPYC, Intel Xeon).", "HSE06 band edges of the host in our DFT code (12 atoms): 14 s on 16 vCPUs (AMD EPYC).", "HSE06 relaxation of the host's own cell in our DFT code (12 atoms): 37 s on 8 vCPUs (Intel Xeon).", "HSE06 band edges of the host in our DFT code (12 atoms): 145 s on 8 vCPUs (Intel Xeon).", "DD-RSH-CAM single point, with a search for lower states, in our DFT code, 2 runs (96 atoms): 343 to 680 s each on 8 vCPUs (AMD EPYC).", "DD-RSH-CAM relaxation, with a search for lower states, in our DFT code, 4 runs (96 atoms): 500 to 2,220 s each on 8 vCPUs (AMD EPYC, Intel Xeon).", "DD-RSH-CAM band edges of the host in our DFT code (12 atoms): 18 s on 16 vCPUs (AMD EPYC).", "DD-RSH-CAM relaxation of the host's own cell in our DFT code (12 atoms): 68 s on 8 vCPUs (AMD EPYC).", "DD-RSH-CAM band edges of the host in our DFT code (12 atoms): 216 s on 8 vCPUs (Intel Xeon).", "HSE06 single point of a reference in our DFT code, 2 runs (2 atoms): 30 to 41 s each on 8 vCPUs (AMD EPYC).", "r²SCAN single point, with a search for lower states, in our DFT code, 3 runs (96 atoms): 43 to 80 s each on 8 vCPUs (AMD EPYC).", "r²SCAN single point of a reference in our DFT code, 2 runs (2 atoms): 5 to 8 s each on 8 vCPUs (AMD EPYC)."]}